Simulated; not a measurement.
{"material": "amorphous In₇₅Sn₂₅ oxide", "nominal_atomic_percent": {"In": 28.57, "O": 61.9, "Sn": 9.52}, "how_its_cells_were_made": "The learned potential PET-MAD-S 1.6 cooled 6 melts of about 98 atoms (starting temperature 3400 to 4000 K) at 75 to 260 K/ps, with its pressure corrected to DFT's, to 45% of their starting temperature, and then to 300 K in a few ps. VASP, in r²SCAN+rVV10 without spin, then relaxed each glass's atoms and volume at 0 K. Springs kept the hot anions from pairing. So fast a quench leaves more disorder than a real glass has, and the composition may really crystallise or unmix.", "cells": 6, "density": {"method": "The volume that VASP's r²SCAN+rVV10 gave after the learned potential's quench.", "known_error": "It was 4% from the measured density (root mean square) in 45 oxide glasses and dense films.", "g_per_cm3": 6.81}, "thermal_conductivity": {"method": "Calculated by the harmonic theory of Allen and Feldman, in r²SCAN+rVV10 without spin, by our plane-wave PAW DFT code. That relaxed each cell's atoms again at its volume, to 0.003 eV/Å, and found its force constants by perturbation theory, at 500 eV and Γ. They were interpolated to 4×4×4 wavevectors, with the long-ranged forces of the Born charges. A mode's diffusivity sums its couplings to the others by the heat flux, and we gave that sum's delta function a Gaussian's standard deviation of 0.98 to 1.1 meV, which is four spacings of the lower half of the modes. The modes have Bose–Einstein statistics, and the structure is frozen at every temperature. Anharmonicity, the long free paths of sound waves, any electrons' heat and a film's interfaces are left out.", "known_error": "It usually reads low, and it failed its check on films. For about 55 bulk oxide glasses at room temperature, it gave a median 0.8 of the measured value, and 0.65 to 1.1 for eight in ten. About a quarter of those were measured as diffusivities, which we multiplied by our own heat capacities. For 19 oxide and nitride films the median was 0.8 too, but that range was 0.5 to 1.6, and it predicted the changes between one laboratory's films no better than assuming none. In–Zn and In–Ga–Zn oxides read 0.45 to 0.75, and no oxide of Hf or Zr could be checked. Other temperatures are nearly unchecked, and the cold values can be much lower still, as Si₃N₄'s was at 100 K.", "numerical_tests": "In tests on three to fourteen oxide cells each, other k-points, a higher cutoff or HSE06 moved the value at 300 K by under 2%. Twice the atoms moved Al₂O₃'s by 2%, and SiO₂'s by −1 ± 8%. VASP's force constants, with our own sum, agreed within 3% in two cells.", "cautions": ["Some of these results are doubtful; see the notes after them."], "at_300_k_w_per_m_k": 0.782, "its_standard_error_over_the_cells": 0.009, "by_cell_at_300_k_w_per_m_k": {"1": 0.788, "2": 0.786, "3": 0.765, "4": 0.781, "5": 0.756, "6": 0.818}, "thermal_diffusivity_at_300_k_mm2_per_s": 0.317, "by_temperature_w_per_m_k": {"100 K": 0.443, "150 K": 0.579, "200 K": 0.673, "250 K": 0.738, "300 K": 0.782, "400 K": 0.836, "500 K": 0.865, "600 K": 0.882}, "notes_on_the_results": {"cautions": ["In cell 4, the Bragg reflections are near or over our limit for a glass, so there may be some crystalline order.", "In cell 4, some interpolated modes away from Γ are imaginary, and are left out."]}}, "minimum_thermal_conductivity": {"method": "Cahill and Pohl's formula, for comparison, with the speeds of sound from Voigt's averages of VASP's r²SCAN+rVV10 elastic constants. For those a learned potential proposed how the ions follow a strain.", "known_error": "For about 75 oxides and nitrides, the value at 300 K was a median 1.0 times the measured one, and 0.7 to 1.6 for eight in ten. Such cells' Young's moduli average about a fifth under the measured ones, so the speeds are probably a tenth low.", "longitudinal_and_transverse_speeds_km_per_s": [4.84, 2.45], "at_300_k_w_per_m_k": 0.88, "at_high_temperature_w_per_m_k": 0.97}, "thermodynamics": {"method": "Our harmonic sums over the same r²SCAN+rVV10 modes of our DFT code, at constant volume.", "known_error": "They weren't checked against measurements. They leave out anharmonicity, expansion, the glass transition and the configurational entropy.", "heat_capacity_j_per_g_k": {"100 K": 0.163, "150 K": 0.236, "200 K": 0.292, "250 K": 0.333, "300 K": 0.362, "400 K": 0.399, "500 K": 0.419, "600 K": 0.431}, "vibrational_entropy_at_300_k_j_per_k_and_mole_of_atoms": 21.9, "zero_point_energy_mev_per_atom": 62.2}, "vibrations": {"method": "Our sums over the same harmonic r²SCAN+rVV10 modes and Allen–Feldman diffusivities of our DFT code, with the cells pooled. A participation ratio is 1 where all atoms share a mode's energy equally.", "known_error": "They weren't checked against measurements. In four cells of various glasses, VASP's wavenumbers agreed within about 5 cm⁻¹ (root mean square). So small a cell describes the lowest band poorly, and overstates a localised mode's participation ratio.", "columns": ["per cent of the modes", "their mean diffusivity in mm²/s", "per cent of the conductivity at 300 K", "their mean participation ratio at Γ", "per cent of the infrared intensity at Γ, by the Born charges of every cell"], "by_wavenumber_per_cm": {"0 to 50": [2.0, 0.796, 6.5, 0.2, 0.3], "50 to 100": [9.4, 0.476, 17.7, 0.28, 1.4], "100 to 150": [11.9, 0.424, 19.6, 0.32, 2.5], "150 to 200": [10.0, 0.374, 14.2, 0.36, 5.1], "200 to 250": [8.8, 0.266, 8.6, 0.37, 6.4], "250 to 300": [7.2, 0.208, 5.2, 0.35, 8.6], "300 to 350": [6.4, 0.211, 4.5, 0.27, 9.5], "350 to 400": [6.2, 0.228, 4.4, 0.26, 13.7], "400 to 450": [6.7, 0.272, 5.2, 0.27, 16.1], "450 to 500": [6.7, 0.257, 4.6, 0.28, 13.0], "500 to 550": [6.5, 0.246, 3.9, 0.25, 8.3], "550 to 600": [5.9, 0.217, 2.8, 0.23, 5.3], "600 to 650": [5.3, 0.176, 1.9, 0.18, 4.8], "650 to 700": [4.2, 0.121, 0.9, 0.13, 3.1], "700 to 750": [2.5, 0.044, 0.2, 0.05, 1.6], "750 to 800": [0.4, 0.014, 0.0, 0.02, 0.4], "800 to 850": [0.1, 0.013, 0.0, 0.01, 0.1]}}, "dielectric_response": {"method": "Perturbation theory in r²SCAN+rVV10 by our DFT code, on a shifted 2×2×2 mesh, with the ions' part from the harmonic modes at Γ. One soft mode can dominate that part in a cell, so these are medians over every cell.", "known_error": "These weren't themselves checked against measurements. In 356 oxide cells both constants were a median 2% above those of a method in VASP, whose static constant erred by about 25% against measured oxides. That one was 1.6 to 1.8 times too high for five of nine films with much La or Zr, and only 0.4 to 0.6 of the four highest measured constants, those of Nb₂O₅, SrTa₂O₆, LaLuO₃ and a bismuth borate.", "electronic_dielectric_constant": 4.5, "static_dielectric_constant": 17.0, "mean_born_charges_e": {"In": 3.3, "O": -2.13, "Sn": 3.97}}, "notes_on_the_results": {"remarks": ["1 of the 6 melts showed Bragg peaks at first, and ended amorphous only when cooled again, faster."]}, "run_times": ["r²SCAN+rVV10 relaxation, perturbation theory with a field and Allen–Feldman sums in our DFT code, 6 runs (97 to 100 atoms): 586 to 717 s each on 16 vCPUs (AMD EPYC)."]}